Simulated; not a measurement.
{"material": "amorphous Hf₅₀Sc₅₀ oxide", "nominal_atomic_percent": {"Hf": 18.18, "O": 63.64, "Sc": 18.18}, "how_its_cells_were_made": "The learned potential PET-MAD-S 1.6 cooled 6 melts of about 99 atoms (starting temperature 3900 to 4400 K) at 86 to 97 K/ps, with its pressure corrected to DFT's, to 45% of their starting temperature, and then to 300 K in a few ps. VASP, in r²SCAN+rVV10 without spin, then relaxed each glass's atoms and volume at 0 K. Springs kept the hot anions from pairing. So fast a quench leaves more disorder than a real glass has, and the composition may really crystallise or unmix.", "cell": "Number 6 of 6. One cell's values scatter about the glass's.", "atoms_in_the_cell": {"Hf": 18, "O": 63, "Sc": 18}, "structure": {"method": "A learned potential's quench, last relaxed in r²SCAN+rVV10 by our DFT code.", "cubic_cell_side_angstrom": 10.715, "positions_angstrom": {"Hf": [[0.25, 6.82, 10.26], [6.54, 8.06, 4.7], [5.2, 2.89, 1.11], [3.26, 9.74, 5.43], [7.65, 3.89, 3.71], [1.72, 6.76, 5.27], [4.06, 2.2, 7.06], [5.97, 0.9, 4.17], [4.85, 0.09, 10.03], [0.24, 1.7, 3.42], [9.31, 6.44, 4.69], [0.03, 10.04, 0.54], [1.81, 2.6, 0.29], [3.76, 7.85, 8.07], [0.92, 1.63, 6.48], [4.57, 5.13, 5.92], [4.6, 6.1, 3.05], [10.41, 8.97, 7.15]], "O": [[2.39, 6.6, 9.08], [0.54, 3.94, 0.88], [10.7, 5.25, 8.91], [4.01, 4.42, 1.84], [5.88, 4.78, 4.13], [0.97, 8.83, 10.04], [10.47, 9.18, 5.14], [4.62, 1.91, 2.96], [4.53, 9.75, 1.07], [4.88, 6.92, 9.94], [3.68, 1.56, 0.41], [2.15, 8.32, 6.74], [2.18, 2.84, 7.58], [7.0, 3.14, 1.95], [7.54, 6.77, 8.75], [10.28, 8.28, 1.45], [6.29, 7.3, 2.71], [3.53, 9.4, 9.36], [2.66, 5.52, 6.6], [6.26, 9.68, 9.13], [7.83, 1.4, 7.87], [8.98, 10.55, 10.4], [7.32, 2.32, 4.91], [8.49, 9.48, 7.4], [3.96, 7.19, 1.56], [7.05, 9.98, 5.2], [10.18, 10.68, 2.57], [4.79, 7.02, 4.86], [6.34, 1.33, 0.21], [0.2, 0.09, 7.7], [5.33, 0.96, 6.06], [2.72, 0.61, 6.55], [4.78, 9.11, 6.68], [8.48, 8.19, 3.73], [1.85, 9.81, 1.61], [10.54, 6.67, 6.35], [0.36, 6.82, 3.79], [1.87, 0.1, 4.03], [5.14, 3.93, 7.49], [8.68, 2.62, 10.38], [1.76, 6.68, 0.81], [7.54, 8.31, 0.49], [5.16, 1.44, 8.59], [10.25, 2.65, 7.55], [0.59, 1.18, 10.37], [9.38, 2.68, 2.59], [7.64, 6.91, 5.81], [9.28, 6.02, 0.36], [9.94, 1.2, 5.13], [5.04, 6.48, 7.37], [5.76, 4.05, 10.27], [8.9, 4.51, 5.33], [8.66, 5.48, 2.9], [7.45, 0.33, 2.89], [1.95, 2.09, 2.28], [1.28, 2.83, 4.76], [4.57, 10.1, 3.9], [2.73, 4.02, 9.92], [2.46, 8.27, 4.18], [7.77, 4.19, 8.02], [2.97, 5.4, 4.11], [3.98, 3.22, 5.32], [9.87, 7.75, 8.71]], "Sc": [[6.05, 5.51, 8.77], [0.77, 8.9, 3.28], [1.78, 4.74, 8.25], [9.37, 4.12, 0.99], [9.66, 1.28, 8.99], [9.06, 5.86, 7.86], [6.56, 10.49, 7.24], [5.65, 8.08, 0.85], [3.3, 0.29, 2.45], [8.1, 1.27, 1.25], [2.95, 3.38, 3.68], [6.88, 2.66, 9.18], [2.72, 8.53, 0.37], [8.52, 2.86, 6.54], [8.02, 8.63, 9.28], [8.56, 7.3, 1.8], [3.36, 5.72, 0.1], [8.87, 10.24, 4.27]]}}, "density": {"method": "The volume that VASP's r²SCAN+rVV10 gave after the learned potential's quench.", "known_error": "It was 4% from the measured density (root mean square) in 45 oxide glasses and dense films.", "g_per_cm3": 6.79}, "thermal_conductivity": {"method": "Calculated by the harmonic theory of Allen and Feldman, in r²SCAN+rVV10 without spin, by our plane-wave PAW DFT code. That relaxed the cell's atoms again at its volume, to 0.003 eV/Å, and found its force constants by perturbation theory, at 500 eV and Γ. They were interpolated to 4×4×4 wavevectors, with the long-ranged forces of the Born charges. A mode's diffusivity sums its couplings to the others by the heat flux, and we gave that sum's delta function a Gaussian's standard deviation of 1.2 meV, which is four spacings of the lower half of the modes. The modes have Bose–Einstein statistics, and the structure is frozen at every temperature. Anharmonicity, the long free paths of sound waves, any electrons' heat and a film's interfaces are left out.", "known_error": "It usually reads low, and it failed its check on films. For about 55 bulk oxide glasses at room temperature, it gave a median 0.8 of the measured value, and 0.65 to 1.1 for eight in ten. About a quarter of those were measured as diffusivities, which we multiplied by our own heat capacities. For 19 oxide and nitride films the median was 0.8 too, but that range was 0.5 to 1.6, and it predicted the changes between one laboratory's films no better than assuming none. In–Zn and In–Ga–Zn oxides read 0.45 to 0.75, and no oxide of Hf or Zr could be checked. Other temperatures are nearly unchecked, and the cold values can be much lower still, as Si₃N₄'s was at 100 K.", "cautions": ["Some of these results are doubtful; see the notes after them."], "at_300_k_w_per_m_k": 0.87, "along_x_y_and_z_at_300_k_w_per_m_k": [0.907, 0.828, 0.874], "by_temperature_w_per_m_k": {"100 K": 0.403, "150 K": 0.58, "200 K": 0.712, "250 K": 0.805, "300 K": 0.87, "400 K": 0.949, "500 K": 0.993, "600 K": 1.02}, "notes_on_the_results": {"cautions": ["In this cell, the Bragg reflections are near or over our limit for a glass, so there may be some crystalline order."]}}, "dielectric_response": {"method": "Perturbation theory in r²SCAN+rVV10 by our DFT code, on a shifted 2×2×2 mesh, with the ions' part from the harmonic modes at Γ. One soft mode can dominate that part in a cell.", "known_error": "These weren't themselves checked against measurements. In 356 oxide cells both constants were a median 2% above those of a method in VASP, whose static constant erred by about 25% against measured oxides. That one was 1.6 to 1.8 times too high for five of nine films with much La or Zr, and only 0.4 to 0.6 of the four highest measured constants, those of Nb₂O₅, SrTa₂O₆, LaLuO₃ and a bismuth borate.", "electronic_dielectric_constant": 4.27, "static_dielectric_constant": 20.4, "mean_born_charges_e": {"Hf": 4.89, "O": -2.48, "Sc": 3.78}}, "run_times": ["r²SCAN+rVV10 relaxation, perturbation theory with a field and Allen–Feldman sums in our DFT code (99 atoms): 694 s on 16 vCPUs (AMD EPYC)."]}